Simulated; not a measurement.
{"step": "SiBr3CH3* → SiBr3* + CH3*", "face": "C49-TiSi₂(021)", "about": "Part of a network of reactions for the thermal atomic layer deposition of TiSi2 on itself. The slab was cut from the crystal at rev-vdW-DF2's lattice (a = 3.537, b = 13.585, c = 3.572 Å), and is 8.6 Å thick, with its lowest 56% of atoms held and Si outermost. In rev-vdW-DF2 it had the lowest surface energy, by only 0.1%, of 34 endings of 9 low-index faces that aren't polar, each in its smallest cell, at chemical potentials midway between those of the film's equilibria with its two neighbouring solids. In rev-vdW-DF2's tests of this slab with Cl, CO and an adatom, a finer k-mesh than the energies' moved an energy of adsorption by up to 0.010 eV (0.7%), a wider cell (where the site was the same) by 0.01 eV (0.8%), and more held layers by 0.04 eV (3.3%), where the percentages are of those energies' mean size. By rev-vdW-DF2's static energies this ending would take up more Si even at the film's Si-poor limit, so a lone fragment here binds to a face that would probably be partly covered. The solid TiSi2 of a cycle's reactions is the usual form, against which this one's static energy is -0.015 eV an atom in rev-vdW-DF2. The film is taken to be this form of the crystal, though it may grow in another, or be amorphous.", "method": "Plane-wave PAW DFT in our DFT code. rev-vdW-DF2 made the structures and vibrations, from starts that learned potentials proposed, and r²SCAN+rVV10, optB88-vdW and RPBE are single points on those structures. optB88-vdW is close kin to rev-vdW-DF2, so their agreement shows little, and RPBE has no dispersion, so it binds large fragments too weakly. A star marks what is adsorbed. Each fragment is alone in its cell on a clean face, where a film that grows is crowded and rough. Energies are electronic, with no zero-point energy unless they say so. The slab is Ti30Si60, with its lowest 50 atoms held, in a cell of 1.36 nm² by 27.5 Å, with a dipole correction. Its k-mesh is 2×2 shifted for structures and 3×3 for energies, which are extrapolated from a Gaussian smearing of 0.2 eV. Each energy had a search for lower electronic states. rev-vdW-DF2's also tested for a magnet, and the other methods have spin only where it found one. Wavenumbers are with the slab held still, so by the reduced mass the stretch of a bond to one of its atoms is too low, by up to about half where that atom is much the lighter. Reactants and products are each at their lowest found, and apart, from runs that aren't among those timed here. For a metal complex that any cycle doses, a whole silane, H2, O2, O3 and N2O, that is only among the forms in which it lands from the gas. Free molecules and solids were relaxed in rev-vdW-DF2 too, in cells and meshes of their own, and each method has one cutoff for them and the slab. Atoms count as bonded within 1.22 times the sum of their covalent radii plus 0.1 Å, and hollows of different stacking aren't told apart.", "search": "The learned potential PET-MAD began 18 scans and 40 guesses with the bonds half made, and refined the lowest, which it also tried at 24 other places. Another learned potential climbed from 32 copies of the lowest tops. DFT tried 3 of the lowest paths, and a lower one may exist. Moves between sites and conformers are taken to be faster than the step. One calculator jumped between all these structures, which is the likely cause of any warning on its trajectory's energy.", "known_errors": ["Against 15 barriers of small molecules on Ru, Rh, Ir and NiAl, derived from measurements (three are those of functionals that match molecular beams, one of them RPBE), the mean absolute error was 0.41 eV (46% of the mean size) in rev-vdW-DF2, 0.50 (55%) in r²SCAN+rVV10, 0.35 (39%) in optB88-vdW and 0.16 (18%) in RPBE. On average rev-vdW-DF2 put the 7 from the gas 0.56 eV (77%) too low, the 5 splittings on the surface 0.29 eV (31%) too low and the 3 recombinations 0.28 eV (22%) too high. In rev-vdW-DF2, 29 differences between them of over 0.2 eV (0.87 on average) were 58% off, and 86% had the right sign. So rev-vdW-DF2 missed our pass mark (0.2 eV and 25%, with differences under 50% off and 85% right in sign). RPBE met it. Trends between faces are barely tested. No measured case had a halogen, a precursor or a large ligand, or was on Mo or a silicide.", "A random 162 steps were searched again on PET-MAD alone, about three times as hard and from another seed. In rev-vdW-DF2 its top was over 0.1 eV lower (about 14% of a typical barrier) in 24, and that much higher in 11. Only 10 of the lower ones were converged saddles that lead to the products, and those were at most 0.5 eV lower.", "As a test of the program alone, VASP made r²SCAN+rVV10 single points on the same structures for 1099 steps of smaller fragments without spin. Its barriers differed from our DFT code's by a mean 0.004 eV (0.6% of their mean size), and by at most 0.03."], "outcome": "The top is a saddle that was converged on DFT's forces, with a negative curvature along its mode. DFT relaxations from its two sides gave the structures before and after it. Those could stop at 0.05 eV/Å, so either may be a shelf and no true minimum.", "top_above_the_reactants_eV": {"rev-vdW-DF2": 1.64, "r²SCAN+rVV10": 1.82, "optB88-vdW": 1.71, "RPBE": 1.83, "range": "0.19 eV, 11% of their mean size (0.18 eV without RPBE)"}, "top_above_the_free_molecule_eV": {"rev-vdW-DF2": 1.19, "r²SCAN+rVV10": 1.36, "optB88-vdW": 1.15, "RPBE": 2.03, "range": "0.88 eV, 61% of their mean size (0.21 eV without RPBE)", "signs": "agree"}, "reaction_energy_eV": {"rev-vdW-DF2": -0.79, "r²SCAN+rVV10": -0.91, "optB88-vdW": -0.71, "RPBE": -0.2, "range": "0.71 eV, 109% of their mean size (0.20 eV without RPBE)", "signs": "agree"}, "rates": {"about": "By transition-state theory, at kT/h over the highest in free energy of the top and the two sides, with no tunnelling, diffusion or count of equivalent paths. Where two fragments meet, a constant is per site, and is to be multiplied by both coverages. The adsorbate's atoms vibrate harmonically on a rigid slab, with imaginary modes and those under 50 cm⁻¹ raised to that, which understates the entropy of what is loosely bound.", "°C": [200, 300, 400], "forward": {"rev-vdW-DF2_zero_point_change_to_the_top_eV": -0.07, "rev-vdW-DF2_prefactor_over_the_top_at_300_°C_per_s": "1.3e+13", "log10_rate_constant_per_s": {"rev-vdW-DF2": [-3.7, -0.7, 1.4], "r²SCAN+rVV10": [-5.5, -2.2, 0.1], "optB88-vdW": [-4.4, -1.3, 0.9], "RPBE": [-5.7, -2.3, 0.0], "range": [2.0, 1.6, 1.4], "range_without_RPBE": [1.8, 1.5, 1.3]}}, "backward": {"rev-vdW-DF2_zero_point_change_to_the_top_eV": -0.04, "rev-vdW-DF2_prefactor_over_the_top_at_300_°C_per_s": "2.7e+13", "log10_rate_constant_per_s": {"rev-vdW-DF2": [-12.1, -7.6, -4.4], "r²SCAN+rVV10": [-15.3, -10.2, -6.7], "optB88-vdW": [-12.0, -7.5, -4.4], "RPBE": [-7.7, -4.0, -1.4], "range": [7.6, 6.2, 5.3], "range_without_RPBE": [3.3, 2.7, 2.3]}}, "from_the_gas": {"about": "Of an ideal gas that is trapped at every collision, and then either leaves or takes this step, on 15 sites a nm².", "collisions_per_site_and_s_at_10_Pa": [4800.0, 4400.0, 4000.0], "log10_chance_per_collision": {"rev-vdW-DF2": [-16.4, -14.0, -12.4], "r²SCAN+rVV10": [-18.2, -15.5, -13.6], "optB88-vdW": [-15.9, -13.7, -12.0], "RPBE": [-25.3, -21.4, -18.7], "range": [9.4, 7.7, 6.7], "range_without_RPBE": [2.3, 1.8, 1.6]}}}, "in_rev-vdW-DF2": {"apart": {"SiBr3CH3*": "no bond to the slab", "SiBr3*": "Si to 1 Si", "CH3*": "C to 1 Si; H to 1 Ti"}, "along_the_path": {"before": {"eV_against_the_top_on_the_structures_mesh": -1.61, "parting_C1–Si5_Å": 1.85, "bonded": "no bond to the slab"}, "top": {"eV_against_the_top_on_the_structures_mesh": 0.0, "parting_C1–Si5_Å": 2.44, "bonded": "C to 1 Si; H to 1 Ti"}, "after": {"eV_against_the_top_on_the_structures_mesh": -2.25, "parting_C1–Si5_Å": 4.41, "bonded": "C to 1 Si; H to 1 Ti; Si to 1 Si"}}, "at_the_top": {"bonds_to_the_slab_Å": {"C1–Si(s)": [2.17], "H2–Ti(s)": [2.11]}, "own_bonds_Å": {"C1–H2": 1.12, "C1–H3": 1.1, "C1–H4": 1.09, "Si5–Br6": 2.24, "Si5–Br7": 2.25, "Si5–Br8": 2.26}, "bader_charge_e": -0.32, "bader_charges_e": {"C1": -0.53, "H2": -0.01, "H3": 0.08, "H4": 0.09, "Si5": 1.85, "Br6": -0.6, "Br7": -0.6, "Br8": -0.59}, "work_function_eV": {"clean": 4.95, "with_it": 4.86}, "d_band_centre_of_the_bonded_atoms_when_clean_eV": 1.01, "largest_move_of_a_slab_atom_Å": 0.22, "wavenumbers_cm-1": "405i 5 9 14 30 33 43 86 88 92 153 224 233 306 420 432 833 920 1072 1222 1315 2668 2989 3100", "structure_Å": "C1 0.00 0.00 1.29; H2 0.59 0.92 1.04; H3 -1.01 0.20 1.67; H4 0.56 -0.86 1.66; Si5 0.56 0.98 3.45; Br6 0.07 -0.52 5.05; Br7 -0.69 2.83 3.73; Br8 2.75 1.52 3.54; Si(s) -0.80 -0.99 -0.47; Ti(s) 0.92 1.01 -1.04"}}, "notes": ["SiBr3CH3* is taken as it lands from the gas, with no full bond from its Si to the slab. A form with one may be much lower, and may be the one in which it lands on another face.", "In RPBE the reactant lies above the free molecule at this structure, so that method's rates here mean little."], "run_times": ["a search for a fragment's poses with the learned potential PET-MAD (98 atoms): 704 s on 16 vCPUs (AMD EPYC).", "a search for a step's saddles with the learned potential PET-MAD (98 atoms): 2,210 s on 16 vCPUs (AMD EPYC).", "rev-vdW-DF2 search for a saddle and its ends in our DFT code, with the learned potential PET-MAD choosing the steps, 2 runs (98 atoms): 582 to 3,331 s each on 16 vCPUs (AMD EPYC, Intel Xeon).", "rev-vdW-DF2 relaxation of a slab in our DFT code (90 atoms): 52 s on 16 vCPUs (Intel Xeon).", "rev-vdW-DF2 single point on a slab in our DFT code, with a search for lower electronic states, 3 runs (90 to 98 atoms): 22 to 345 s each on 16 vCPUs (AMD EPYC).", "r²SCAN+rVV10 single point on a slab in our DFT code, with a search for lower electronic states, 2 runs (90 to 98 atoms): 124 to 586 s each on 16 vCPUs (AMD EPYC, Intel Xeon).", "optB88-vdW single point on a slab in our DFT code, with a search for lower electronic states, 2 runs (90 to 98 atoms): 68 to 130 s each on 16 vCPUs (Intel Xeon).", "RPBE single point on a slab in our DFT code, with a search for lower electronic states, 2 runs (90 to 98 atoms): 38 to 42 s each on 16 vCPUs (AMD EPYC).", "searches for saddles and their ends with a learned potential, and not DFT (98 atoms): 35 s on one shared H100.", "rev-vdW-DF2 force constants of an adsorbate by finite differences in our DFT code, 2 runs (98 atoms): 381 to 396 s each on 16 vCPUs (AMD EPYC)."]}